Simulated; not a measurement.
{"material": "amorphous SiO₂/largely crystalline HfO₂ with an oxide layer of 50% Dy and 50% Y", "family": "dipole layers between amorphous silica and largely crystalline hafnia", "design": {"dopant": "Dy", "codopant": "Y", "share": 50}, "added_cations_1e14_per_cm2": {"Dy": 3.63, "Y": 3.63}, "method": "Learned potentials made this structure. NEP89 quenched the two films, and PET-MAD relaxed them, and then, with every mass set to 25 u, melted the middle of the stack at 5000 K, held it at 3200 K for 4.5 ps, cooled it to 1400 K in 9 ps and then to 100 K, and relaxed it. r²SCAN in our DFT code at 500 eV (PAW, Γ point, dipole correction) then relaxed it for up to 12 steps, towards 0.12 eV/Å. Atoms tagged 0 stayed where the potentials put them, and those tagged 2 moved as one body. The undoped stacks' and crystalline oxides' values were calculated beforehand in our DFT code, with the same PAW files. A threshold shift is the vacuum step of a blank, which is the same stack with a layer of HfO₂, less this stack's. The learned potential is poor for open 4f shells, so it melted Y in place of Dy, and only the DFT relaxation tells the two apart. There Dy is trivalent, with its 4f electrons held in the core, so their levels are left out of the gap.", "check_against_measurements": "This method missed its check: for six elements, differences between mean shifts were 0.32 V off, where 0.25 was allowed and predicting no change gives 0.44. That supports a large change's direction, and not its size. The other quantities are unchecked. Measured with Dy alone, in other stacks: about −0.25 V from a 1 nm cap, of which an unknown share reached the interface (Van Elshocht et al., Journal of Vacuum Science and Technology B 27, 209, 2009). Measured with Y alone, in other stacks: −0.14 V for 0.1 nm of its oxide, and −0.22 V for 0.7 nm (Zheng et al., IEEE Transactions on Electron Devices, 2022).", "limits": "There is no silicon channel, gate metal or fixed charge, and the layer was put at the interface by hand. The potentials have no explicit long-range electrostatics. PET-MAD's energies favour large dipoles more than r²SCAN's do, so it probably exaggerates differences between layers. The slab's free faces can set its gap. The melt's height is fixed by an assumed volume for each oxide, which the added thickness mostly repeats.", "note": "This is one small glass. Its step scatters from glass to glass by 0.6 to 1.2 V, depending on the layer, so only the mean of many is a prediction. A state's shares are as our DFT code divides it among the atoms, and another division would give other shares.", "caution": "Some of these results are doubtful; see the notes after them.", "zero_of_the_shifts": "The blank only adds HfO₂ to HfO₂, which should shift nothing, yet its vacuum step lies 0.26 ± 0.05 V from that of the stack with no layer, for an unknown cause. So the zero of these shifts is unsure by about that much, and those from the blank were mostly more negative than the measured ones.", "threshold_shift_of_all_cells_V": {"mean": -0.301, "standard_error": 0.07, "cells": 128, "mean_from_the_stack_with_no_layer": -0.036}, "r2SCAN": {"vacuum_step_hafnia_less_silica_eV": -1.268, "slab_gap_eV": 4.35, "highest_filled_state_shares": {"O": 0.96, "Si": 0.03, "Hf": 0.0, "Y": 0.01, "Dy": 0.0}, "lowest_empty_state_shares": {"O": 0.5, "Si": 0.02, "Hf": 0.07, "Y": 0.13, "Dy": 0.28}, "threshold_shift_V": -0.021, "largest_force_left_eV_per_angstrom": 0.073, "dopants": {"Dy": {"effective_coordination_number": 4.5, "oxygen_bond_angstrom": 2.222, "share_of_its_oxygens_on_Si": 0.31, "share_of_its_oxygens_on_Hf": 0.56}, "Y": {"effective_coordination_number": 5.35, "oxygen_bond_angstrom": 2.276, "share_of_its_oxygens_on_Si": 0.4, "share_of_its_oxygens_on_Hf": 0.55}}, "Si_O_Si_bridges": 42, "oxygens_on_one_Si": 12, "O_O_bonds": 0}, "structure_from_the_learned_potentials": {"cell_angstrom": [10.5, 10.5, 29.0], "elements": "O O O Si O Si Si Si Si O O O Si O O Si O O Si O Si O O Si O Si O Si O Si O O O O O Si O O Si O Si O O O O O O Si O O O O O O O Si O Si Si Si Si O Si O O O O O Si O O O O Hf O Hf Hf O O O O O O O O O Hf Hf O O O Hf O Hf O O O O Hf O Hf O O O Hf O Hf Hf O O O O Hf Hf Hf O Hf Hf O Hf O O O Hf Hf Hf O O O Hf O Hf O O O O O O O O Hf O O O Y O O Dy O O O Y Y Dy O Dy Y O O O O Dy O O", "tags": "10100111100101111100001100001000111111010101001000010001111010110101010022122122122221112121112222212211211121221221111211112212122111212111122211111111111111111111", "positions_angstrom": [[3.257, 0.924, 16.333], [8.64, 5.703, 7.424], [2.468, 9.851, 8.933], [5.654, 4.928, 6.614], [6.681, 10.021, 8.723], [6.036, 0.978, 8.979], [1.93, 4.542, 11.488], [5.47, 5.88, 12.738], [1.622, 4.826, 9.151], [6.353, 4.644, 8.06], [8.553, 8.902, 7.306], [2.293, 3.169, 12.284], [1.719, 0.686, 8.405], [9.341, 1.986, 10.829], [5.857, 5.05, 16.248], [8.984, 10.143, 16.441], [9.295, 10.152, 18.101], [0.146, 10.464, 11.8], [2.967, 1.622, 5.836], [2.766, 3.223, 5.525], [8.082, 9.222, 8.803], [2.188, 3.916, 7.894], [7.463, 7.993, 9.733], [10.133, 0.625, 10.451], [8.873, 7.211, 5.277], [7.969, 4.474, 8.271], [9.904, 9.843, 5.265], [2.728, 4.519, 6.478], [0.69, 4.252, 10.385], [0.227, 0.651, 5.806], [0.451, 7.987, 6.646], [4.494, 1.259, 5.342], [7.399, 3.134, 12.102], [9.237, 10.099, 9.548], [8.273, 4.265, 9.836], [3.06, 8.367, 9.223], [1.001, 1.278, 9.731], [5.962, 9.507, 11.433], [8.563, 2.838, 5.883], [6.008, 3.095, 14.344], [8.208, 5.837, 5.853], [6.994, 1.972, 9.794], [2.876, 1.287, 7.43], [5.062, 4.342, 12.253], [8.455, 3.114, 7.496], [5.592, 3.574, 5.749], [1.774, 5.641, 12.692], [9.53, 8.482, 6.092], [0.432, 0.506, 7.421], [6.58, 5.996, 5.806], [1.726, 0.815, 5.144], [2.344, 7.829, 10.55], [4.114, 5.325, 6.74], [0.811, 6.047, 8.432], [7.326, 1.817, 5.467], [5.994, 8.142, 10.488], [4.734, 0.798, 9.925], [5.901, 2.998, 12.709], [4.86, 0.229, 11.448], [1.43, 6.865, 7.18], [8.03, 2.862, 10.632], [1.761, 5.754, 6.029], [6.707, 4.447, 15.032], [2.881, 5.062, 10.215], [8.563, 4.352, 5.197], [5.856, 6.848, 11.495], [5.712, 1.647, 7.581], [4.695, 8.229, 9.499], [5.797, 2.002, 6.01], [8.471, 8.642, 16.304], [2.737, 7.598, 7.811], [9.898, 2.016, 5.502], [8.209, 3.046, 22.043], [9.682, 10.045, 23.428], [4.284, 8.277, 20.042], [9.684, 3.045, 23.428], [1.845, 8.295, 22.324], [1.508, 10.146, 18.108], [0.478, 4.793, 23.795], [2.958, 6.545, 22.04], [10.337, 0.152, 15.751], [5.679, 6.547, 21.846], [8.537, 1.297, 23.856], [3.286, 4.795, 23.854], [8.207, 6.548, 22.044], [4.084, 9.973, 18.199], [2.894, 1.372, 18.442], [2.812, 8.328, 18.558], [0.478, 8.296, 23.798], [6.731, 10.064, 18.213], [5.678, 10.046, 21.847], [5.421, 10.0, 19.805], [4.314, 1.301, 19.914], [0.051, 6.424, 19.754], [0.432, 3.045, 21.84], [5.726, 1.295, 23.803], [2.96, 3.046, 22.039], [8.538, 8.298, 23.856], [4.432, 3.044, 23.43], [1.584, 1.278, 20.13], [7.096, 1.297, 22.332], [3.285, 1.296, 23.853], [2.729, 5.284, 16.26], [9.557, 8.27, 19.808], [7.097, 4.796, 22.33], [4.025, 3.072, 18.133], [5.453, 6.558, 19.73], [0.207, 10.085, 19.734], [0.429, 10.044, 21.841], [4.253, 4.854, 19.872], [0.43, 6.546, 21.841], [8.539, 4.798, 23.855], [8.082, 8.205, 18.378], [7.094, 8.297, 22.333], [1.847, 4.794, 22.324], [2.173, 8.217, 16.434], [2.853, 4.758, 18.373], [1.817, 10.135, 15.818], [1.528, 3.036, 18.121], [4.429, 10.045, 23.431], [1.574, 8.414, 20.163], [6.699, 2.831, 18.191], [1.553, 4.733, 20.138], [5.407, 3.1, 19.726], [1.846, 1.296, 22.324], [9.683, 6.546, 23.427], [6.853, 8.325, 20.174], [5.727, 4.795, 23.8], [1.252, 2.037, 14.592], [4.43, 6.544, 23.43], [5.682, 3.045, 21.846], [8.01, 1.338, 18.587], [9.502, 4.726, 19.72], [9.368, 2.801, 17.908], [3.285, 8.295, 23.852], [6.744, 6.736, 18.156], [0.478, 1.296, 23.795], [6.818, 1.261, 20.236], [6.75, 4.804, 20.101], [9.533, 1.306, 19.988], [0.175, 3.048, 19.659], [2.957, 10.046, 22.04], [8.206, 10.046, 22.044], [5.726, 8.295, 23.805], [9.858, 2.658, 15.732], [1.899, 9.532, 13.966], [7.932, 0.884, 16.282], [1.77, 0.976, 12.669], [6.679, 5.594, 13.822], [0.291, 4.616, 15.343], [4.251, 6.588, 13.572], [7.877, 4.748, 17.99], [2.654, 7.933, 12.58], [5.44, 0.108, 16.398], [1.486, 6.504, 18.345], [2.142, 4.048, 14.433], [4.556, 6.784, 15.922], [9.41, 6.573, 17.858], [5.104, 8.815, 15.633], [3.478, 10.16, 12.008], [5.267, 1.542, 12.379], [0.635, 6.478, 16.358], [4.028, 6.677, 18.12], [8.139, 4.066, 15.653]]}, "structure_after_r2SCAN": {"cell_angstrom": [10.5, 10.5, 29.0], "elements": "O O O Si O Si Si Si Si O O O Si O O Si O O Si O Si O O Si O Si O Si O Si O O O O O Si O O Si O Si O O O O O O Si O O O O O O O Si O Si Si Si Si O Si O O O O O Si O O O O Hf O Hf Hf O O O O O O O O O Hf Hf O O O Hf O Hf O O O O Hf O Hf O O O Hf O Hf Hf O O O O Hf Hf Hf O Hf Hf O Hf O O O Hf Hf Hf O O O Hf O Hf O O O O O O O O Hf O O O Y O O Dy O O O Y Y Dy O Dy Y O O O O Dy O O", "tags": "10100111100101111100001100001000111111010101001000010001111010110101010022122122122221112121112222212211211121221221111211112212122111212111122211111111111111111111", "positions_angstrom": [[3.197, 0.93, 16.174], [8.64, 5.703, 7.424], [2.465, 9.851, 8.931], [5.654, 4.928, 6.614], [6.681, 10.021, 8.723], [6.035, 0.975, 8.972], [1.927, 4.515, 11.471], [5.46, 5.83, 12.632], [1.624, 4.826, 9.148], [6.353, 4.644, 8.06], [8.553, 8.902, 7.306], [2.299, 3.133, 12.239], [1.719, 0.686, 8.405], [9.346, 1.996, 10.808], [5.77, 5.053, 16.113], [8.85, 10.126, 16.258], [9.202, 10.143, 17.909], [0.11, 10.454, 11.783], [2.967, 1.622, 5.836], [2.766, 3.223, 5.525], [8.082, 9.222, 8.803], [2.188, 3.916, 7.894], [7.47, 7.976, 9.701], [10.12, 0.627, 10.437], [8.873, 7.211, 5.277], [7.969, 4.474, 8.271], [9.904, 9.843, 5.265], [2.728, 4.519, 6.478], [0.689, 4.24, 10.369], [0.227, 0.651, 5.806], [0.451, 7.987, 6.646], [4.494, 1.259, 5.342], [7.387, 3.102, 12.079], [9.229, 10.103, 9.538], [8.27, 4.271, 9.836], [3.059, 8.368, 9.212], [1.009, 1.269, 9.741], [5.99, 9.471, 11.414], [8.563, 2.838, 5.883], [5.949, 3.077, 14.28], [8.208, 5.837, 5.853], [6.997, 1.969, 9.776], [2.876, 1.287, 7.43], [5.048, 4.292, 12.15], [8.455, 3.114, 7.496], [5.592, 3.574, 5.749], [1.752, 5.589, 12.69], [9.53, 8.482, 6.092], [0.432, 0.506, 7.421], [6.58, 5.996, 5.806], [1.726, 0.815, 5.144], [2.325, 7.802, 10.513], [4.114, 5.325, 6.74], [0.811, 6.047, 8.432], [7.326, 1.817, 5.467], [6.002, 8.12, 10.45], [4.738, 0.774, 9.914], [5.875, 2.961, 12.651], [4.877, 0.177, 11.424], [1.43, 6.865, 7.18], [8.028, 2.859, 10.613], [1.761, 5.754, 6.029], [6.65, 4.439, 14.935], [2.881, 5.058, 10.213], [8.563, 4.352, 5.197], [5.865, 6.791, 11.397], [5.712, 1.647, 7.581], [4.691, 8.241, 9.482], [5.797, 2.002, 6.01], [8.281, 8.647, 16.132], [2.737, 7.598, 7.811], [9.898, 2.016, 5.502], [8.095, 3.048, 21.859], [9.569, 10.046, 23.244], [4.174, 8.277, 19.874], [9.571, 3.047, 23.244], [1.732, 8.296, 22.141], [1.408, 10.16, 17.917], [0.365, 4.795, 23.612], [2.845, 6.546, 21.856], [10.209, 0.09, 15.554], [5.566, 6.548, 21.662], [8.424, 1.298, 23.672], [3.173, 4.797, 23.67], [8.094, 6.55, 21.86], [3.989, 9.963, 18.025], [2.813, 1.38, 18.27], [2.72, 8.326, 18.38], [0.364, 8.297, 23.615], [6.631, 10.057, 18.038], [5.565, 10.047, 21.663], [5.322, 9.995, 19.625], [4.218, 1.3, 19.734], [-0.043, 6.433, 19.567], [0.318, 3.046, 21.656], [5.613, 1.296, 23.619], [2.847, 3.047, 21.856], [8.424, 8.299, 23.673], [4.319, 3.046, 23.246], [1.484, 1.278, 19.946], [6.982, 1.298, 22.148], [3.172, 1.298, 23.669], [2.647, 5.296, 16.118], [9.452, 8.274, 19.631], [6.984, 4.798, 22.146], [3.943, 3.078, 17.962], [5.357, 6.56, 19.556], [0.103, 10.086, 19.546], [0.316, 10.046, 21.657], [4.158, 4.859, 19.705], [0.316, 6.547, 21.657], [8.425, 4.799, 23.672], [7.981, 8.2, 18.197], [6.98, 8.298, 22.149], [1.734, 4.795, 22.141], [2.078, 8.216, 16.262], [2.764, 4.759, 18.22], [1.708, 10.172, 15.671], [1.446, 3.038, 17.946], [4.316, 10.046, 23.247], [1.466, 8.413, 19.97], [6.628, 2.841, 18.032], [1.453, 4.734, 19.962], [5.319, 3.105, 19.544], [1.733, 1.297, 22.14], [9.57, 6.547, 23.244], [6.747, 8.328, 19.992], [5.614, 4.796, 23.616], [1.219, 1.928, 14.51], [4.317, 6.545, 23.246], [5.568, 3.046, 21.662], [7.913, 1.334, 18.411], [9.413, 4.728, 19.536], [9.295, 2.786, 17.749], [3.172, 8.297, 23.668], [6.656, 6.729, 17.989], [0.364, 1.298, 23.612], [6.716, 1.253, 20.053], [6.655, 4.808, 19.93], [9.43, 1.294, 19.815], [0.08, 3.04, 19.478], [2.844, 10.047, 21.857], [8.093, 10.048, 21.86], [5.612, 8.297, 23.622], [9.765, 2.608, 15.584], [1.855, 9.519, 13.851], [7.831, 0.899, 16.126], [1.789, 0.936, 12.565], [6.675, 5.552, 13.701], [0.245, 4.524, 15.235], [4.244, 6.542, 13.453], [7.811, 4.753, 17.835], [2.634, 7.897, 12.535], [5.344, 0.093, 16.218], [1.4, 6.496, 18.17], [2.106, 3.955, 14.397], [4.475, 6.782, 15.781], [9.338, 6.586, 17.668], [4.982, 8.809, 15.432], [3.494, 10.097, 11.96], [5.266, 1.486, 12.36], [0.57, 6.448, 16.177], [3.939, 6.68, 17.96], [8.079, 4.07, 15.554]]}, "notes_on_the_results": {"known_limit": "Where our DFT code holds a lanthanide's 4f shell in the core, it uses pslibrary's PAW files with an added f projector. That projector was set by agreement with VASP, so a repeat in VASP isn't wholly independent. "}, "run_times": ["melt and quench of 2 cells with the learned potential PET-MAD, 64 runs (164 atoms): 2,441 to 5,552 s each on 4 vCPUs (AMD EPYC, Intel Xeon).", "r²SCAN relaxation in our DFT code, 128 runs (164 atoms): 108 to 2,228 s each on 16 vCPUs (AMD EPYC, Intel Xeon).", "HSE06 single point in our DFT code, 4 runs (164 atoms): 458 to 1,429 s each on 16 vCPUs (AMD EPYC, Intel Xeon)."]}